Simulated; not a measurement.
{"formula": "Pd5SnP", "space_group": "P4/mmm", "property": "electric field gradients and quadrupole couplings", "method": {"name": "r²SCAN", "program": "dft", "known_error": "In our tests on 74 crystals, 83 quadrupole couplings of various elements lay typically 10% from the measured ones, and within 25% four times in five, though small ones can be far off."}, "notes": ["The gradients are for atoms at rest. Vzz is the tensor's principal value of largest size. A site's number counts its element's sites in the structure's order.", "Spin–orbit coupling is left out, which can move the gradients at and beside Sn. In our tests it moved some heavy elements' by next to nothing, and Bi's in Bi₂Se₃ by over half."], "caution": "Some of these results are doubtful; see the notes after them.", "structure": {"cell": {"a": 3.963, "c": 6.955}, "sites": [["Pd", "1a", 0, 0, 0], ["Pd", "4i", 0, 0.5, 0.2988], ["Sn", "1c", 0.5, 0.5, 0], ["P", "1b", 0, 0, 0.5]], "relaxed_in": "r²SCAN", "starting_structure": "a calculated one from the Materials Project"}, "values": {"sites": {"Pd1": {"Vzz_1e21_V_per_m2": null}, "Pd2": {"Vzz_1e21_V_per_m2": null}, "Sn": {"Vzz_1e21_V_per_m2": 2.86, "asymmetry": 0.0}, "P": {"Vzz_1e21_V_per_m2": 0.67, "asymmetry": 0.0, "Vzz_axis": "along c"}}}, "ground_state": {"method": "r²SCAN", "program": "dft", "energy_above_hull_meV_per_atom": 0, "magnetic_order": "none"}, "notes_on_the_results": {"notes": ["In 10²¹ V/m², Vzz comes out as −4.73 (asymmetry 0.00) at Pd1 and +1.97 (asymmetry 0.96) at Pd2. That isn't given as a value, since it's what is left of large parts that cancel, on which our codes have disagreed.", "By Löwdin's projections, P's p orbital along the axis of Vzz holds 1.19 electrons, and the two across it 1.20 each on average. These counts move charge from anions to cations, so they compare only between sites with like neighbours, and to about 0.03 electron. So small an imbalance says little about the gradient.", "At Sn, a coarser mesh of k-points may change the gradient by up to a quarter, or by 0.04 × 10²¹ V/m² where it is small.", "Where the asymmetry is near 1, Vzz's sign and axis say little."]}, "run_times": {"this_property": ["r²SCAN single point with electric field gradients (7 atoms, 3,600 k-points): 7 s on 16 vCPUs (AMD EPYC).", "r²SCAN single point with electric field gradients (7 atoms, 1,690 k-points): 12 s on 4 vCPUs (AMD EPYC).", "r²SCAN single point (7 atoms, 810 k-points): 10 s on 4 vCPUs (AMD EPYC).", "Together these used 3.3 vCPU-minutes."]}}